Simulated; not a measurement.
{"formula": "K2CuAsCl6", "space_group": "C2", "property": "electric field gradients and quadrupole couplings", "method": {"name": "r²SCAN+rVV10", "program": "dft", "known_error": "In our tests on 74 crystals, 83 quadrupole couplings of various elements lay typically 10% from the measured ones, and within 25% four times in five, though small ones can be far off."}, "notes": ["The gradients are for atoms at rest. Vzz is the tensor's principal value of largest size. A coupling is the size of eQVzz/h, for the isotope's tabulated quadrupole moment Q (Stone, IAEA, INDC(NDS)-0833, 2021). A site's number counts its element's sites in the structure's order.", "The remaining notes are on the crystal's structure and ground state.", "r²SCAN binds monovalent Cu in halides too weakly against divalent Cu and the metal, by 0.3 to 0.5 eV for each Cu atom in our tests against measurement. So it makes the real CuCl, CuBr and CuI unstable, and halides with less Cu too stable.", "r²SCAN+rVV10 puts Cu's and Ag's filled d levels too high, so such a compound's gap is typically 1 to 2 eV too narrow, and can close."], "caution": "Some of these results are doubtful; see the notes after them.", "values": {"sites": {"K": {"Vzz_1e21_V_per_m2": -1.0, "asymmetry": 0.78, "isotope": "39K", "quadrupole_coupling_size_MHz": 1.45, "highest_NQR_line_MHz": 0.797}, "Cu": {"Vzz_1e21_V_per_m2": 3.12, "asymmetry": 0.39, "Vzz_axis": "along b", "isotope": "63Cu", "quadrupole_coupling_size_MHz": 16.6, "highest_NQR_line_MHz": 8.51}, "As": {"Vzz_1e21_V_per_m2": 3.45, "asymmetry": 0.97, "isotope": "75As", "quadrupole_coupling_size_MHz": 25.9, "highest_NQR_line_MHz": 14.9}, "Cl1": {"Vzz_1e21_V_per_m2": 17.3, "asymmetry": 0.05, "isotope": "35Cl", "quadrupole_coupling_size_MHz": 34.2, "highest_NQR_line_MHz": 17.1}, "Cl2": {"Vzz_1e21_V_per_m2": 11.9, "asymmetry": 0.21, "isotope": "35Cl", "quadrupole_coupling_size_MHz": 23.5, "highest_NQR_line_MHz": 11.8}, "Cl3": {"Vzz_1e21_V_per_m2": 15.3, "asymmetry": 0.18, "isotope": "35Cl", "quadrupole_coupling_size_MHz": 30.1, "highest_NQR_line_MHz": 15.1}}}, "structure": {"cell": {"a": 11.571, "b": 7.213, "c": 7.515, "beta": 127.89}, "sites": [["K", "4c", 0.2463, 0, 0.7559], ["Cu", "2a", 0, 0.065, 0], ["As", "2b", 0, 0.4942, 0.5], ["Cl", "4c", 0.039, 0.7237, 0.3183], ["Cl", "4c", 0.0465, 0.2354, 0.299], ["Cl", "4c", 0.2322, 0.9606, 0.16]], "relaxed_in": "r²SCAN+rVV10", "starting_structure": "a calculated one from the Alexandria database"}, "ground_state": {"method": "r²SCAN+rVV10", "program": "dft", "energy_above_hull_meV_per_atom": 23, "magnetic_order": "none"}, "notes_on_the_results": {"notes": ["By Löwdin's projections, Cu's d orbitals hold 9.82 electrons, and dxy + dx²−y² − (dxz + dyz)/2 − dz² is −0.03, with z along the axis of Vzz. These counts move charge from anions to cations, so they compare only between sites with like neighbours, and to about 0.03 electron. A positive imbalance makes Vzz more positive, but uneven p orbitals, which aren't counted, often outweigh it.", "Where the asymmetry is near 1, Vzz's sign and axis say little.", "The remaining notes are on the crystal's structure and ground state.", "The crystal's relaxation began in space group P1 with 10 atoms in the primitive cell, and ended within 0.03 Å of the higher symmetry of space group C2."]}, "run_times": {"this_property": ["r²SCAN+rVV10 single point with electric field gradients (10 atoms, 180 k-points): 18 s on 16 vCPUs (Intel Xeon).", "r²SCAN+rVV10 single point (10 atoms, 180 k-points): 31 s on 16 vCPUs (Intel Xeon).", "Together these used 13 vCPU-minutes."]}}